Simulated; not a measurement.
{"formula": "La2FeN3", "space_group": "C2/c", "property": "relaxed structure and formation energy", "method": {"name": "r²SCAN", "program": "dft", "known_error": "On compounds other than oxides and halides in our tests, it missed measured formation enthalpies by 0.06 eV per atom and volumes by 1.6% on average. Its competing phases and elements may have used any of our builds. Put on one zero, their energies agreed within 0.13 meV per atom in nine of ten, but about one magnetic run in fifty ended in another state."}, "notes": ["A learned potential took the relaxation's first steps, and DFT finished it. No distortion of lower symmetry was looked for, except any that an order of spins or orbitals brings, so the crystal may be unstable against one.", "The hull is built from a list of measured and predicted phases of these elements, in the same method. Most of those were relaxed by a learned potential and then loosely by DFT, which in a few left the potential's cell as it was.", "In our tests the cohesive energies of 22 transition metals missed by 0.4 eV per atom on average, and a compound carries its elements' errors in proportion.", "A label such as La1 counts that element's sites, in the structure's order.", "r²SCAN can choose the wrong magnetic order, or give one to a crystal that really has none."], "caution": "Some of these results are doubtful; see the notes after them.", "structure": {"cell": {"a": 5.531, "b": 10.993, "c": 12.009, "beta": 93.23}, "sites": [["La", "8f", 0.236, 0.2049, 0.3489], ["La", "8f", 0.241, 0.1047, 0.9283], ["Fe", "8f", 0.2236, 0.5002, 0.8309], ["N", "4e", 0, 0.3972, 0.25], ["N", "4e", 0, 1.0024, 0.25], ["N", "8f", 0.1851, 0.3241, 0.8693], ["N", "8f", 0.2272, 0.0988, 0.5355]], "relaxed_in": "r²SCAN", "before_relaxation": {"source": "a calculated one from the Alexandria database", "space_group": "C2/c", "cell": {"a": 5.36, "b": 11.024, "c": 11.972, "beta": 93.35}, "sites": [["La", "8f", 0.2311, 0.2024, 0.3501], ["La", "8f", 0.2417, 0.1042, 0.9328], ["Fe", "8f", 0.2265, 0.4998, 0.8254], ["N", "4e", 0, 0.3979, 0.25], ["N", "4e", 0, 0.9989, 0.25], ["N", "8f", 0.2087, 0.3262, 0.8664], ["N", "8f", 0.2443, 0.0963, 0.5386]]}}, "values": {"formation_energy_eV_per_atom": -1.197, "energy_above_hull_meV_per_atom": 0, "cohesive_energy_eV_per_atom": 5.68, "band_gap_eV": 0.68, "gap_is_direct": false, "least_direct_gap_eV": 0.88, "density_g_per_cm3": 6.85, "volume_Å3_per_atom": 15.19, "magnetic_order": "antiferromagnetic", "kind_of_order_is_decided_in_this_method": true, "net_moment_μB_per_formula_unit": 0.0, "dimensions_of_bonding": 3, "is_polar": false, "nearest_neighbours_Å": {"Fe–N": 1.86, "La–N": 2.5}, "neighbours": {"La1": "7 N at 2.50 to 3.09 Å, 4 Fe at 3.14 to 3.62 Å and 9 La at 3.43 to 4.02 Å", "La2": "7 N at 2.53 to 2.95 Å, 4 Fe at 3.11 to 3.33 Å and 9 La at 3.53 to 4.02 Å", "Fe": "4 N at 1.86 to 2.00 Å, 1 Fe at 3.06 Å and 6 La at 3.11 to 3.33 Å [FeN₄ tetrahedron, angles 99 to 128°]", "N1": "2 Fe at 1.90 Å (107° apart) and 4 La (2 at 2.64 and 2 at 2.72 Å)", "N2": "2 Fe at 1.86 Å (178° apart) and 4 La (2 at 2.72 and 2 at 2.81 Å)", "N3": "1 Fe at 2.00 Å and 5 La (4 at 2.50 to 2.70 and 1 at 3.09 Å)", "N4": "1 Fe at 1.94 Å and 5 La at 2.53 to 2.95 Å"}, "lowest_mixture_of_other_formulas": [{"formula": "LaFeN2", "space_group": "P3_121", "share_of_atoms": 0.667, "formation_energy_eV_per_atom": -1.015, "structure_is_from": "Alexandria"}, {"formula": "LaN", "space_group": "I4mm", "share_of_atoms": 0.333, "formation_energy_eV_per_atom": -1.531, "structure_is_from": "our own calculations"}], "energy_above_that_mixture_meV_per_atom": -10}, "notes_on_the_results": {"notes": ["Through its 7 N, La1 shares faces with 2 La, edges with 7 La and 3 Fe, and corners with 5 La and 3 Fe. Through its 7 N, La2 shares a face with 1 La, edges with 8 La and 4 Fe, and corners with 7 La and 1 Fe. Through its 4 N, Fe shares edges with 7 La, and corners with 4 La and 2 Fe (Fe–N–Fe 107 to 178°).", "The formation energy is relative to double hcp La, ferromagnetic bcc Fe and N₂ molecules.", "The LaN in the mixture lies 12 meV per atom below a measured form, which is in space group Fm-3m (COD 1537959).", "Another structure of this formula, one built by analogy with a form of MnTh₂N₃, in space group Immm, lies 3 meV per atom above the crystal, which counts as a tie, and its volume is about 2% smaller.", "The band gap is indirect, from a point near k = (0.53, 0.02, 0.05) to the zone-boundary point k = (0, 1, 0). The least direct gap lies at the zone-boundary point k = (0, 1, 0). Here k is in the reciprocal axes of the conventional cell.", "Without a U, the gap in r²SCAN of a compound with moments on an open d shell can be several times too narrow."]}, "run_times": {"relaxation_and_ground_state": ["The learned potential PET-OMat, first guess at the structure, which DFT may not use (24 atoms): 10 s on 4 vCPUs (AMD EPYC).", "r²SCAN single point (24 atoms, 30 k-points, spin-polarised): 47 s on 4 vCPUs (AMD EPYC).", "r²SCAN single point, 18 runs: from 13 s (24 atoms, 147 k-points, light settings) to 78 s (48 atoms, 64 k-points, spin-polarised, light settings) on 16 vCPUs (AMD EPYC), summing to 13 min.", "r²SCAN relaxation, 3 runs (spin-polarised): from 46 s (48 atoms, 45 k-points, 6 steps) to 1.7 min (24 atoms, 147 k-points, 10 steps) on 16 vCPUs (AMD EPYC), summing to 3.5 min.", "r²SCAN single point with band energies, 3 runs (24 atoms, 128 k-points, spin-polarised): from 48 s (bands at 17 k-points) to 90 s (bands at 112 k-points) on 16 vCPUs (AMD EPYC), summing to 3.4 min.", "Together these used 5.4 vCPU-hours."]}}